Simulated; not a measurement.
{"formula": "K2Mn3(HPO3)4", "space_group": "R-3m", "property": "Bader charges", "method": {"name": "r²SCAN+U (U = 1.7 eV on Mn), with Bader's analysis of the density", "program": "our DFT code", "known_error": "In our tests on over 100 crystals, our DFT code's and VASP's mean charges of an element differed by 0.01 e in the median, and by about 0.3 e at most, in perchlorates, where our DFT code's match a calculation with all the electrons."}, "notes": ["A Bader charge is not an oxidation state: in a salt it's usually smaller, and in an alloy it also counts how the atoms share the space.", "Our own script averages the atoms' charges, and gives any maximum of the density on a bond between two like atoms of a non-metal or metalloid to those atoms.", "The remaining notes are on the crystal's structure and ground state.", "In our tests on oxides of divalent Mn or Ni, the gap in r²SCAN with a U was mostly too narrow, by up to 1.8 eV.", "r²SCAN+U can choose the wrong magnetic order, or give one to a crystal that really has none."], "structure": {"cell": {"a": 5.452, "c": 35.162}, "sites": [["K", "6c", 0, 0, 0.1868], ["Mn", "3a", 0, 0, 0], ["Mn", "6c", 0, 0, 0.0847], ["H", "6c", 0, 0, 0.3438], ["H", "6c", 0, 0, 0.4019], ["P", "6c", 0, 0, 0.304], ["P", "6c", 0, 0, 0.4417], ["O", "18h", 0.1547, 0.8453, 0.5455], ["O", "18h", 0.1564, 0.8436, 0.7077]], "relaxed_in": "r²SCAN+U (U = 1.7 eV on Mn)", "starting_structure": "a measured one from the Crystallography Open Database"}, "values": {"mean_charges_e": {"K": 0.88, "Mn": 1.6, "H": -0.59, "P": 3.66, "O": -1.57}, "mean_basin_volumes_Å3": {"K": 18.5, "Mn": 10.1, "H": 8.1, "P": 3.6, "O": 15.6}}, "ground_state": {"method": "r²SCAN+U", "program": "our DFT code", "energy_above_hull_meV_per_atom": 0, "magnetic_order": "antiferromagnetic"}, "run_times": {"this_property": ["Our DFT code, r²SCAN+U single point with Bader charges (50 atoms, 100 k-points, spin-polarised): 79 s on 16 vCPUs (AMD EPYC)."]}}